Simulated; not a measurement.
{"formula": "K2V3O8", "space_group": "P4bm", "property": "infrared spectrum", "method": {"name": "r²SCAN+U (U = 1 eV on V), from the harmonic vibrations at Γ and the Born charges, with those charges from Berry phases, and with the electronic permittivity in HSE06", "program": "dft", "known_error": "In our tests of r²SCAN on 200 measured infrared and Raman lines of 41 crystals, half of the frequencies were within 1.6% and nine in ten within 7%, soft ones worst, but no intensity was compared with a measurement; none of those tests was on a magnet."}, "notes": ["In our tests HSE06's electronic permittivity was 5% below the measured one in MnO, and 7 to 25% below PBEsol+U's in four oxides.", "By symmetry, the optical modes are 6B1 + 10B2, seen in Raman spectra alone; 11A1 + 20E, seen in both Raman and infrared spectra; and 8A2, seen in neither.", "Only a few kinds of bond are examined in naming a mode's motion, so it may also stretch others.", "The lines are at their harmonic, transverse frequencies. Stability away from Γ wasn't calculated. Intensities are areas, averaged over directions and for a mole of the formula as it's written. A relative one has the largest as 100, and is null where symmetry forbids the line. Brackets give the direction of the field that is absorbed. Only the main shares of the kinetic energy are given.", "The remaining notes are on the crystal's structure and ground state.", "r²SCAN+U can choose the wrong magnetic order, or give one to a crystal that really has none.", "A U can give moments to a compound with one d electron that really has none, as it does the metal SrVO₃, and VO₂, whose ions really pair."], "caution": "Some of these results are doubtful; see the notes after them.", "structure": {"cell": {"a": 8.872, "c": 5.282}, "sites": [["K", "4c", 0.1691, 0.6691, 0], ["V", "2a", 0, 0, 0.461], ["V", "4c", 0.3659, 0.8659, 0.4685], ["O", "2a", 0, 0, 0.7639], ["O", "2b", 0.5, 0, 0.3465], ["O", "4c", 0.3693, 0.8693, 0.7777], ["O", "8d", 0.0866, 0.1921, 0.3533]], "relaxed_in": "r²SCAN+U (U = 1 eV on V)", "starting_structure": "a calculated one from the Materials Project"}, "values": {"infrared_active_lines": 31, "strongest_line_cm-1": 819, "its_intensity_km_per_mol": 3468, "total_intensity_km_per_mol": 10046, "highest_polar_longitudinal_frequency_cm-1": 1050, "lines": [{"frequency_cm-1": 42, "symmetry": "E (⊥ c)", "relative_intensity": 2, "raman_active": true, "kinetic_energy": "K 65%, O 25%"}, {"frequency_cm-1": 44, "symmetry": "B1", "relative_intensity": null, "raman_active": true, "kinetic_energy": "K 99%"}, {"frequency_cm-1": 61, "symmetry": "A2", "relative_intensity": null, "raman_active": false, "kinetic_energy": "K 84%"}, {"frequency_cm-1": 82, "symmetry": "A2", "relative_intensity": null, "raman_active": false, "kinetic_energy": "O 59%, V 31%"}, {"frequency_cm-1": 84, "symmetry": "E (⊥ c)", "relative_intensity": 0, "raman_active": true, "kinetic_energy": "O 43%, K 33%, V 24%"}, {"frequency_cm-1": 96, "symmetry": "B2", "relative_intensity": null, "raman_active": true, "kinetic_energy": "V 49%, O 45%"}, {"frequency_cm-1": 100, "symmetry": "A1 (∥ c)", "relative_intensity": 0, "raman_active": true, "kinetic_energy": "K 48%, O 36%, V 16%"}, {"frequency_cm-1": 102, "symmetry": "E (⊥ c)", "relative_intensity": 0, "raman_active": true, "kinetic_energy": "O 41%, K 33%, V 26%"}, {"frequency_cm-1": 108, "symmetry": "B1", "relative_intensity": null, "raman_active": true, "kinetic_energy": "O 74%, V 26%"}, {"frequency_cm-1": 116, "symmetry": "B2", "relative_intensity": null, "raman_active": true, "kinetic_energy": "K 98%"}, {"frequency_cm-1": 118, "symmetry": "E (⊥ c)", "relative_intensity": 0, "raman_active": true, "kinetic_energy": "O 53%, K 36%"}, {"frequency_cm-1": 123, "symmetry": "A1 (∥ c)", "relative_intensity": 3, "raman_active": true, "kinetic_energy": "K 78%"}, {"frequency_cm-1": 130, "symmetry": "E (⊥ c)", "relative_intensity": 0, "raman_active": true, "kinetic_energy": "O 54%, K 26%, V 20%"}, {"frequency_cm-1": 134, "symmetry": "E (⊥ c)", "relative_intensity": 2, "raman_active": true, "kinetic_energy": "K 70%, O 21%"}, {"frequency_cm-1": 137, "symmetry": "A2", "relative_intensity": null, "raman_active": false, "kinetic_energy": "O 87%"}, {"frequency_cm-1": 144, "symmetry": "B2", "relative_intensity": null, "raman_active": true, "kinetic_energy": "K 69%, O 25%"}, {"frequency_cm-1": 166, "symmetry": "A1 (∥ c)", "relative_intensity": 0, "raman_active": true, "kinetic_energy": "K 44%, O 39%, V 17%"}, {"frequency_cm-1": 174, "symmetry": "B2", "relative_intensity": null, "raman_active": true, "kinetic_energy": "O 59%, K 27%"}, {"frequency_cm-1": 177, "symmetry": "E (⊥ c)", "relative_intensity": 0, "raman_active": true, "kinetic_energy": "O 73%"}, {"frequency_cm-1": 187, "symmetry": "A2", "relative_intensity": null, "raman_active": false, "kinetic_energy": "O 58%, V 42%"}, {"frequency_cm-1": 188, "symmetry": "A1 (∥ c)", "relative_intensity": 0, "raman_active": true, "kinetic_energy": "O 61%, V 31%"}, {"frequency_cm-1": 189, "symmetry": "E (⊥ c)", "relative_intensity": 0, "raman_active": true, "kinetic_energy": "O 70%, V 29%"}, {"frequency_cm-1": 227, "symmetry": "E (⊥ c)", "relative_intensity": 0, "raman_active": true, "kinetic_energy": "O 90%"}, {"frequency_cm-1": 230, "symmetry": "A1 (∥ c)", "relative_intensity": 0, "raman_active": true, "kinetic_energy": "O 70%, V 29%"}, {"frequency_cm-1": 267, "symmetry": "E (⊥ c)", "relative_intensity": 0, "raman_active": true, "kinetic_energy": "O 81%, V 18%"}, {"frequency_cm-1": 295, "symmetry": "B1", "relative_intensity": null, "raman_active": true, "kinetic_energy": "O 84%, V 16%"}, {"frequency_cm-1": 299, "symmetry": "E (⊥ c)", "relative_intensity": 0, "raman_active": true, "kinetic_energy": "O 71%, V 29%"}, {"frequency_cm-1": 327, "symmetry": "B2", "relative_intensity": null, "raman_active": true, "kinetic_energy": "O 79%, V 21%"}, {"frequency_cm-1": 338, "symmetry": "E (⊥ c)", "relative_intensity": 2, "raman_active": true, "kinetic_energy": "O 87%"}, {"frequency_cm-1": 339, "symmetry": "A2", "relative_intensity": null, "raman_active": false, "kinetic_energy": "O 66%, V 34%"}, {"frequency_cm-1": 340, "symmetry": "B1", "relative_intensity": null, "raman_active": true, "kinetic_energy": "O 97%"}, {"frequency_cm-1": 352, "symmetry": "A1 (∥ c)", "relative_intensity": 0, "raman_active": true, "kinetic_energy": "O 85%"}, {"frequency_cm-1": 352, "symmetry": "B2", "relative_intensity": null, "raman_active": true, "kinetic_energy": "O 97%"}, {"frequency_cm-1": 352, "symmetry": "B1", "relative_intensity": null, "raman_active": true, "kinetic_energy": "O 79%, V 21%"}, {"frequency_cm-1": 360, "symmetry": "E (⊥ c)", "relative_intensity": 4, "raman_active": true, "kinetic_energy": "O 79%, V 20%"}, {"frequency_cm-1": 369, "symmetry": "E (⊥ c)", "relative_intensity": 12, "raman_active": true, "kinetic_energy": "O 75%, V 25%"}, {"frequency_cm-1": 408, "symmetry": "A2", "relative_intensity": null, "raman_active": false, "kinetic_energy": "O 71%, V 29%"}, {"frequency_cm-1": 435, "symmetry": "B2", "relative_intensity": null, "raman_active": true, "kinetic_energy": "O 86%"}, {"frequency_cm-1": 435, "symmetry": "E (⊥ c)", "relative_intensity": 29, "raman_active": true, "kinetic_energy": "V 63%, O 37%"}, {"frequency_cm-1": 461, "symmetry": "A1 (∥ c)", "relative_intensity": 3, "raman_active": true, "kinetic_energy": "O 76%, V 24%"}, {"frequency_cm-1": 463, "symmetry": "E (⊥ c)", "relative_intensity": 0, "raman_active": true, "kinetic_energy": "O 55%, V 45%"}, {"frequency_cm-1": 533, "symmetry": "A1 (∥ c)", "relative_intensity": 1, "raman_active": true, "kinetic_energy": "V 51%, O 49%"}, {"frequency_cm-1": 540, "symmetry": "B2", "relative_intensity": null, "raman_active": true, "kinetic_energy": "O 51%, V 49%"}, {"frequency_cm-1": 755, "symmetry": "E (⊥ c)", "relative_intensity": 95, "raman_active": true, "kinetic_energy": "O 75%, V 25%", "motion": "stretches V–O"}, {"frequency_cm-1": 792, "symmetry": "B1", "relative_intensity": null, "raman_active": true, "kinetic_energy": "O 67%, V 33%", "motion": "stretches V–O"}, {"frequency_cm-1": 819, "symmetry": "E (⊥ c)", "relative_intensity": 100, "raman_active": true, "kinetic_energy": "O 67%, V 33%", "motion": "stretches V–O"}, {"frequency_cm-1": 868, "symmetry": "B2", "relative_intensity": null, "raman_active": true, "kinetic_energy": "O 80%, V 20%", "motion": "stretches V–O"}, {"frequency_cm-1": 876, "symmetry": "E (⊥ c)", "relative_intensity": 0, "raman_active": true, "kinetic_energy": "O 88%", "motion": "stretches V–O"}, {"frequency_cm-1": 903, "symmetry": "A1 (∥ c)", "relative_intensity": 2, "raman_active": true, "kinetic_energy": "O 83%, V 17%", "motion": "stretches V–O"}, {"frequency_cm-1": 942, "symmetry": "A2", "relative_intensity": null, "raman_active": false, "kinetic_energy": "O 73%, V 26%", "motion": "stretches V–O"}, {"frequency_cm-1": 948, "symmetry": "E (⊥ c)", "relative_intensity": 0, "raman_active": true, "kinetic_energy": "O 80%, V 20%", "motion": "stretches V–O"}, {"frequency_cm-1": 956, "symmetry": "B2", "relative_intensity": null, "raman_active": true, "kinetic_energy": "O 76%, V 24%", "motion": "stretches V–O"}, {"frequency_cm-1": 958, "symmetry": "A1 (∥ c)", "relative_intensity": 13, "raman_active": true, "kinetic_energy": "O 77%, V 23%", "motion": "stretches V–O"}, {"frequency_cm-1": 1005, "symmetry": "A2", "relative_intensity": null, "raman_active": false, "kinetic_energy": "O 76%, V 24%", "motion": "stretches V–O"}, {"frequency_cm-1": 1009, "symmetry": "A1 (∥ c)", "relative_intensity": 20, "raman_active": true, "kinetic_energy": "O 75%, V 25%", "motion": "stretches V–O"}]}, "measured": ["The measured highest Raman-active phonon that isn't an LO mode is 972 cm⁻¹, by Raman scattering, on a single crystal (Choi et al., arXiv:1204.6210, 2012).", "A measured frequency includes anharmonicity, which a harmonic one leaves out, and a mode that the measurement doesn't see can lie higher."], "ground_state": {"method": "r²SCAN+U", "program": "dft", "energy_above_hull_meV_per_atom": 0, "magnetic_order": "ferromagnetic", "kind_of_order_is_decided_in_this_method": false}, "notes_on_the_results": {"notes": ["The second strongest line, at 755 cm⁻¹, is 95% as strong as the strongest, so a small error could make them change places.", "The Born charges, as means over directions and each element's atoms, are 1.23 for K, 3.72 for V and −1.70 for O. A line's dipole needn't follow from the mean Born charges, since their principal values run from 2.22 to 4.42 for V and from −5.12 to −0.54 for O.", "The remaining notes are on the crystal's structure and ground state.", "The magnetic order is undecided, since the lowest states are too close to rank with confidence."]}, "run_times": {"this_property": ["r²SCAN+U finite-difference Γ-point phonons with their ground state (26 atoms, 45 k-points, spin-polarised): 5.9 min on 16 vCPUs (AMD EPYC).", "r²SCAN+U single point with Berry-phase polarisation, 12 runs (26 atoms, 96 k-points, spin-polarised): 56 s to 5.3 min each on 4 vCPUs, summing to 35 min.", "r²SCAN+U single point with Berry-phase polarisation, 6 runs (26 atoms, 96 k-points, spin-polarised): 4 to 5 s each on one H100 GPU, summing to 29 s.", "r²SCAN+U single point with Berry-phase polarisation, 10 runs (26 atoms, 96 k-points, spin-polarised): 24 to 61 s each on 16 vCPUs, summing to 6.5 min.", "HSE06 single point (26 atoms, 12 k-points, spin-polarised): 3.0 min on 16 vCPUs (AMD EPYC).", "HSE06 DFPT permittivity and Born charges with their ground state (26 atoms, 12 k-points, further k-points of its own for the field's response, spin-polarised): 4.4 min on 32 vCPUs (AMD EPYC).", "Together these used 8.8 vCPU-hours and 29 s of an H100."]}}